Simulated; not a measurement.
{"material": "amorphous Si₃₄Ge₈Se₅₈", "nominal_atomic_percent": {"Ge": 8.0, "Se": 58.0, "Si": 34.0}, "how_its_cells_were_made": "A learned potential (a NEP) cooled 6 melts of about 100 atoms (starting temperature 1200 K) at 0.7 K/ps, under 0.3 GPa, and another, PET-MAD, annealed them. VASP, in r²SCAN+rVV10 without spin, then relaxed each glass's atoms and volume at 0 K. The melts were cooled under a load, which was chosen to bring six trial glasses near their measured densities. So fast a quench leaves more disorder than a real glass has, and the composition may really crystallise or unmix.", "cells": 6, "density": {"method": "The volume that VASP's r²SCAN+rVV10 gave after the learned potential's quench.", "known_error": "It was about 4% under the measured density in 32 chalcogenide glasses and films.", "g_per_cm3": 3.52}, "thermal_conductivity": {"method": "Calculated by the harmonic theory of Allen and Feldman, in r²SCAN+rVV10 without spin, by our plane-wave PAW DFT code. That relaxed each cell's atoms again at its volume, to 0.003 eV/Å, and found its force constants by perturbation theory, at 300 eV and Γ. They were interpolated to 4×4×4 wavevectors, with the long-ranged forces of the Born charges. Those forces are left out in cell 6, where the filled and empty levels at that k-point, which may be a defect's, lie within 0.5 eV, and the levels there are smeared by 0.05 eV. A mode's diffusivity sums its couplings to the others by the heat flux, and we gave that sum's delta function a Gaussian's standard deviation of 0.51 to 0.52 meV, which is four spacings of the lower half of the modes. The modes have Bose–Einstein statistics, and the structure is frozen at every temperature. Anharmonicity, the long free paths of sound waves, any electrons' heat and a film's interfaces are left out.", "known_error": "It usually reads low, and it failed its check on changes. For about 35 chalcogenide glasses and films at room temperature, it gave a median of about 0.75 of the measured value, and 0.6 to 1.15 for eight in ten. Most bulk selenides read about 0.7, as did Ge₂Sb₂Te₅, the best-measured film, while one laboratory's films and two Te-rich glasses mostly read high. It followed the changes among bulk Ge–Ga–Se glasses, but among like tellurides it did worse than assuming none. Other temperatures are unchecked, and many such glasses soften or crystallise below 600 K.", "numerical_tests": "In tests on about ten chalcogenide cells, another k-point moved the value at 300 K by up to 4%, and the recommended 500 eV by about 1% at most. Leaving out the Born charges' forces lowered it by 2 to 6%. VASP's force constants, with our own sum, gave 7% more in one cell. Twice the atoms moved GeSe₂'s by −1 ± 3%.", "at_300_k_w_per_m_k": 0.173, "its_standard_error_over_the_cells": 0.002, "by_cell_at_300_k_w_per_m_k": {"1": 0.177, "2": 0.166, "3": 0.174, "4": 0.171, "5": 0.175, "6": 0.177}, "thermal_diffusivity_at_300_k_mm2_per_s": 0.135, "by_temperature_w_per_m_k": {"100 K": 0.142, "150 K": 0.156, "200 K": 0.165, "250 K": 0.17, "300 K": 0.173, "400 K": 0.177, "500 K": 0.179, "600 K": 0.18}}, "minimum_thermal_conductivity": {"method": "Cahill and Pohl's formula, for comparison, with the speeds of sound from Voigt's averages of VASP's r²SCAN+rVV10 elastic constants. For those a learned potential proposed how the ions follow a strain.", "known_error": "It reads high. For about 35 chalcogenides, the value at 300 K was a median 1.3 times the measured one, and 1.1 to 2.1 for eight in ten. Such cells' Young's moduli average about 14% under the measured ones, so the speeds are probably a little low.", "longitudinal_and_transverse_speeds_km_per_s": [2.74, 1.54], "at_300_k_w_per_m_k": 0.34, "at_high_temperature_w_per_m_k": 0.34}, "thermodynamics": {"method": "Our harmonic sums over the same r²SCAN+rVV10 modes of our DFT code, at constant volume.", "known_error": "They weren't checked against measurements. They leave out anharmonicity, expansion, the glass transition and the configurational entropy.", "heat_capacity_j_per_g_k": {"100 K": 0.229, "150 K": 0.287, "200 K": 0.324, "250 K": 0.348, "300 K": 0.363, "400 K": 0.381, "500 K": 0.39, "600 K": 0.395}, "vibrational_entropy_at_300_k_j_per_k_and_mole_of_atoms": 34.1, "zero_point_energy_mev_per_atom": 39.3}, "vibrations": {"method": "Our sums over the same harmonic r²SCAN+rVV10 modes and Allen–Feldman diffusivities of our DFT code, with the cells pooled. A participation ratio is 1 where all atoms share a mode's energy equally.", "known_error": "They weren't checked against measurements. In four cells of various glasses, VASP's wavenumbers agreed within about 5 cm⁻¹ (root mean square). So small a cell describes the lowest band poorly, and overstates a localised mode's participation ratio.", "columns": ["per cent of the modes", "their mean diffusivity in mm²/s", "per cent of the conductivity at 300 K", "their mean participation ratio at Γ", "per cent of the infrared intensity at Γ, by the Born charges of cells 1, 2, 3, 4 and 5"], "by_wavenumber_per_cm": {"0 to 50": [11.0, 0.361, 33.0, 0.35, 0.5], "50 to 100": [19.9, 0.198, 32.3, 0.36, 1.6], "100 to 150": [17.5, 0.123, 17.4, 0.38, 2.7], "150 to 200": [9.4, 0.065, 4.8, 0.22, 5.1], "200 to 250": [8.9, 0.029, 1.9, 0.14, 5.4], "250 to 300": [2.9, 0.013, 0.3, 0.1, 5.7], "300 to 350": [3.9, 0.015, 0.4, 0.08, 10.5], "350 to 400": [7.2, 0.078, 3.6, 0.15, 36.2], "400 to 450": [9.4, 0.083, 4.6, 0.15, 21.4], "450 to 500": [7.6, 0.04, 1.7, 0.11, 9.7], "500 to 550": [2.2, 0.005, 0.1, 0.04, 1.0], "550 to 600": [0.1, 0.0, 0.0, 0.03, 0.0]}}, "dielectric_response": {"method": "Perturbation theory in r²SCAN+rVV10 by our DFT code, on one shifted k-point, with the ions' part from the harmonic modes at Γ. One soft mode can dominate that part in a cell, so these are medians over cells 1, 2, 3, 4 and 5.", "known_error": "These weren't checked against measurements, and defect levels in a quenched cell's gap can inflate them. In 99 chalcogenide cells the electronic constant was a median 6% above that of a method in VASP, and the static one 9%.", "electronic_dielectric_constant": 5.96, "static_dielectric_constant": 8.26, "mean_born_charges_e": {"Ge": 1.76, "Se": -1.3, "Si": 1.81}}, "run_times": ["r²SCAN+rVV10 relaxation, perturbation theory with a field and Allen–Feldman sums in our DFT code, 5 runs (100 atoms): 762 to 842 s each on 16 vCPUs (AMD EPYC).", "r²SCAN+rVV10 relaxation, perturbation theory and Allen–Feldman sums in our DFT code (100 atoms): 972 s on 16 vCPUs (AMD EPYC)."]}